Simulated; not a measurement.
{"formula": "Cs3InBr6", "space_group": "P4_2/m", "property": "electric field gradients and quadrupole couplings", "method": {"name": "r²SCAN+rVV10", "program": "dft", "known_error": "In our tests on 74 crystals, 83 quadrupole couplings of various elements lay typically 10% from the measured ones, and within 25% four times in five, though small ones can be far off."}, "notes": ["The gradients are for atoms at rest. Vzz is the tensor's principal value of largest size. A coupling is the size of eQVzz/h, for the isotope's tabulated quadrupole moment Q (Stone, IAEA, INDC(NDS)-0833, 2021). A site's number counts its element's sites in the structure's order.", "Spin–orbit coupling is left out, which can move the gradients at and beside In. In our tests it moved some heavy elements' by next to nothing, and Bi's in Bi₂Se₃ by over half.", "The remaining notes are on the crystal's structure and ground state.", "The gap of a halide in r²SCAN+rVV10 is typically 25 to 35% too narrow, by our tests."], "caution": "Some of these results are doubtful; see the notes after them.", "structure": {"cell": {"a": 9.625, "c": 7.876}, "sites": [["Cs", "2a", 0, 0, 0], ["Cs", "4j", 0.4085, 0.2375, 0], ["In", "2c", 0, 0.5, 0], ["Br", "4j", 0.2649, 0.5832, 0], ["Br", "8k", 0.0654, 0.3113, 0.2424]], "relaxed_in": "r²SCAN+rVV10", "starting_structure": "a guess, made by putting other elements into another crystal's structure, and relaxing or resizing it with learned potentials"}, "values": {"sites": {"Cs1": {"Vzz_1e21_V_per_m2": -6.8, "asymmetry": 0.87, "isotope": "133Cs", "quadrupole_coupling_size_MHz": 0.564, "highest_NQR_line_MHz": 0.111}, "Cs2": {"Vzz_1e21_V_per_m2": -2.63, "asymmetry": 0.61, "isotope": "133Cs", "quadrupole_coupling_size_MHz": 0.218, "highest_NQR_line_MHz": 0.045}, "In": {"Vzz_1e21_V_per_m2": -2.26, "asymmetry": 0.19, "isotope": "115In", "quadrupole_coupling_size_MHz": 42.2, "highest_NQR_line_MHz": 7.01}, "Br1": {"Vzz_1e21_V_per_m2": 26.8, "asymmetry": 0.13, "Vzz_axis": "at right angles to c (towards a neighbouring In)", "isotope": "79Br", "quadrupole_coupling_size_MHz": 200, "highest_NQR_line_MHz": 100}, "Br2": {"Vzz_1e21_V_per_m2": 23.0, "asymmetry": 0.12, "Vzz_axis": "towards a neighbouring In", "isotope": "79Br", "quadrupole_coupling_size_MHz": 172, "highest_NQR_line_MHz": 86.0}}}, "ground_state": {"method": "r²SCAN+rVV10", "program": "dft", "energy_above_hull_meV_per_atom": 0, "magnetic_order": "none"}, "notes_on_the_results": {"notes": ["By Löwdin's projections, Br1's p orbital along the axis of Vzz holds 1.63 electrons, and the two across it 1.87 each on average; Br2's p orbital along the axis of Vzz holds 1.65 electrons, and the two across it 1.85 each on average. These counts move charge from anions to cations, so they compare only between sites with like neighbours, and to about 0.03 electron. In our tests such counts followed large changes of a gradient, but not always those of about 10%.", "Where the asymmetry is near 1, Vzz's sign and axis say little.", "The remaining notes are on the crystal's structure and ground state.", "Learned potentials relaxed some other structures of this formula and put them higher, and DFT didn't calculate them, so one may still be lower."]}, "run_times": {"this_property": ["r²SCAN+rVV10 single point with electric field gradients (20 atoms, 54 k-points): 20 s on 16 vCPUs (Intel Xeon).", "r²SCAN+rVV10 single point (20 atoms, 54 k-points): 20 s on 16 vCPUs (Intel Xeon).", "Together these used 11 vCPU-minutes."]}}